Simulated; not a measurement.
{"formula": "Sr3ZnSi2", "space_group": "P2_1/c", "property": "orbital make-up of the electronic states", "method": {"name": "r²SCAN, with Löwdin's projections of the states", "program": "our DFT code", "known_error": "In our tests on 61 crystals, our DFT code and VASP agreed within 0.05 eV on a centre and 1 point on a share nine times in ten, but another choice of orbitals often changes a share by 10 to 60% of itself, and typically moves a centre by 0.1 eV, or by 0.3 for an early metal's d and 0.7 for a metal's p."}, "notes": ["Our DFT code projects the states on free atoms' orbitals, made orthogonal by Löwdin's method, and our own script averages over energy, so counts and shares are approximate.", "A shell's centre is the mean energy of the middle 80% of its filled states, over all its element's atoms, and its marks are the means around their 10% and 90% points. Its count includes its share of the bonds, so a formally empty shell has one too.", "In our tests against measurement (in arXiv:1505.05245 and arXiv:2007.11150), r²SCAN put the d states of Zn and Cd 1.6 to 3.2 eV too high.", "Energies are from the valence-band top, and states are counted down to −17 eV. A shell may have gaps between its marks, so its centre is a mean and needn't be a level. Weight in a distant band can pull a mark far out, and the centre too.", "The shares of the highest filled and the lowest empty state are means over any states that are degenerate with them. Those within 0.3 eV can differ, since a flatter band nearby can outweigh that state.", "The rest of the states lies in shells that aren't named, such as most elements' outer s, or in no orbital, as between the atoms. Most metals' empty p shells aren't projected on, so their neighbours' counts and shares take in part of that weight.", "The empty d shell of Sr is projected on for the shares, and not for the counts.", "The d shell of Sr is wide enough to take in part of the neighbours' states, so its weight in the filled states can be too high."], "values": {"filled_shells": {"Zn 3d": {"electrons_per_atom": 10.0, "centre_eV": -7.03, "lower_mark_eV": -7.6, "upper_mark_eV": -6.6}, "Si 3p": {"electrons_per_atom": 4.3, "centre_eV": -0.97, "lower_mark_eV": -2.7, "upper_mark_eV": -0.2}}, "shares_within_0.3_eV_of_the_valence_band_top_percent": {"Si 3p": 67, "Sr 4d": 27, "Zn 3d": 1, "the rest": 5}, "shares_within_0.3_eV_of_the_conduction_band_bottom_percent": {"Sr 4d": 71, "Si 3p": 8, "the rest": 20}, "shares_of_the_highest_filled_state_percent": {"Si 3p": 68, "Sr 4d": 29, "Zn 3d": 1, "the rest": 2}, "shares_of_the_lowest_empty_state_percent": {"Sr 4d": 51, "Si 3p": 15, "the rest": 34}}, "structure": {"cell": {"a": 7.797, "b": 10.721, "c": 10.037, "beta": 109.55}, "sites": [["Sr", "4e", 0.2131, 0.2252, 0.3099], ["Sr", "4e", 0.2601, 0.56, 0.5251], ["Sr", "4e", 0.2849, 0.5321, 0.1116], ["Zn", "4e", 0.2695, 0.6807, 0.8224], ["Si", "4e", 0.0365, 0.5392, 0.7675], ["Si", "4e", 0.4681, 0.2079, 0.1221]], "relaxed_in": "r²SCAN", "starting_structure": "a calculated one from the Alexandria database"}, "ground_state": {"method": "r²SCAN", "program": "our DFT code", "energy_above_hull_meV_per_atom": 80, "magnetic_order": "none"}, "notes_on_the_results": {"notes": ["The remaining notes are on the crystal's structure and ground state.", "At its size, the gap in r²SCAN is typically 20 to 40% too narrow, by our tests, and can be under half the real one."]}, "run_times": {"this_property": ["Our DFT code, r²SCAN single point with density of states, 2 runs (24 atoms, 36 k-points, 288-point k-mesh for the density of states): 1.7 to 3.0 min each on 16 vCPUs (AMD EPYC).", "Of these, the runs added for the analysis of the shells (methods run: r²SCAN) used 27 vCPU-minutes.", "Of these, the runs added for the analysis of the band edges (methods run: r²SCAN) used 49 vCPU-minutes.", "A calculation may also rest on runs that weren't added for it."]}}